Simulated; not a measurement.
{"formula": "FePO4·2H2O", "space_group": "P2_1/c", "property": "electric field gradients and quadrupole couplings", "method": {"name": "r²SCAN+U (U = 2.5 eV on Fe)", "program": "dft", "known_error": "In our tests on 74 crystals, none a known magnet or with a U, 83 quadrupole couplings lay typically 10% from the measured ones, but small ones can be far off, and in four salts with nearly degenerate d orbitals Fe's Mössbauer splittings were mostly 1.6 to 3 times too large."}, "notes": ["The gradients are for atoms at rest. Vzz is the tensor's principal value of largest size. A coupling is the size of eQVzz/h, for the isotope's tabulated quadrupole moment Q (Stone, IAEA, INDC(NDS)-0833, 2021). A site's number counts its element's sites in the structure's order.", "The gradients are those of the magnetic state, whose order, uneven filling of the orbitals or slight distortion can give a site a gradient or an asymmetry that the structure's symmetry forbids. Where it makes a site's atoms differ, the largest is given. An NQR line leaves out the hyperfine field of that order, which would split it.", "Our tests had no ²H. Where water or a CH₃, NH₃ or NH₄ group turns, a measured coupling is an average, and can be far smaller.", "The remaining notes are on the crystal's structure and ground state.", "In our tests on oxides, the gap in r²SCAN with a U missed measured ones by 0.5 eV on average, and was about as often too wide as too narrow.", "r²SCAN+U can choose the wrong magnetic order, or give one to a crystal that really has none."], "caution": "The crystal's structure or ground state is in some doubt; see the notes after the results.", "structure": {"cell": {"a": 5.26, "b": 10.019, "c": 9.917, "beta": 119.45}, "sites": [["Fe", "4e", 0.1245, 0.1749, 0.2097], ["H", "4e", 0.0898, 0.0372, 0.7471], ["H", "4e", 0.3483, 0.1567, 0.519], ["H", "4e", 0.3618, 0.5582, 0.2958], ["H", "4e", 0.4072, 0.6846, 0.0239], ["P", "4e", 0.2625, 0.6432, 0.673], ["O", "4e", 0.0591, 0.6721, 0.7402], ["O", "4e", 0.1438, 0.7081, 0.5124], ["O", "4e", 0.1488, 0.5575, 0.2506], ["O", "4e", 0.2869, 0.0093, 0.1632], ["O", "4e", 0.4036, 0.1398, 0.4399], ["O", "4e", 0.4342, 0.2038, 0.7181]], "relaxed_in": "r²SCAN+U (U = 2.5 eV on Fe)", "starting_structure": "a measured one from the Crystallography Open Database"}, "values": {"sites": {"Fe": {"Vzz_1e21_V_per_m2": -1.38, "asymmetry": 0.36}, "H1": {"Vzz_1e21_V_per_m2": 2.88, "asymmetry": 0.17, "isotope": "2H", "quadrupole_coupling_size_MHz": 0.199, "highest_NQR_line_MHz": 0.158}, "H2": {"Vzz_1e21_V_per_m2": 3.61, "asymmetry": 0.11, "isotope": "2H", "quadrupole_coupling_size_MHz": 0.249, "highest_NQR_line_MHz": 0.194}, "H3": {"Vzz_1e21_V_per_m2": 3.38, "asymmetry": 0.13, "isotope": "2H", "quadrupole_coupling_size_MHz": 0.233, "highest_NQR_line_MHz": 0.182}, "H4": {"Vzz_1e21_V_per_m2": 3.21, "asymmetry": 0.15, "isotope": "2H", "quadrupole_coupling_size_MHz": 0.222, "highest_NQR_line_MHz": 0.175}, "P": {"Vzz_1e21_V_per_m2": -0.33, "asymmetry": 0.8}, "O1": {"Vzz_1e21_V_per_m2": 9.59, "asymmetry": 0.35, "Vzz_axis": "towards a neighbouring P", "isotope": "17O", "quadrupole_coupling_size_MHz": 5.93, "highest_NQR_line_MHz": 1.74}, "O2": {"Vzz_1e21_V_per_m2": 9.55, "asymmetry": 0.24, "Vzz_axis": "towards a neighbouring P", "isotope": "17O", "quadrupole_coupling_size_MHz": 5.91, "highest_NQR_line_MHz": 1.75}, "O3": {"Vzz_1e21_V_per_m2": -12.9, "asymmetry": 0.63, "Vzz_axis": "at 84° to the line to its nearest atom, an H", "isotope": "17O", "quadrupole_coupling_size_MHz": 8.01, "highest_NQR_line_MHz": 2.25}, "O4": {"Vzz_1e21_V_per_m2": 9.76, "asymmetry": 0.41, "Vzz_axis": "along b (towards a neighbouring P)", "isotope": "17O", "quadrupole_coupling_size_MHz": 6.04, "highest_NQR_line_MHz": 1.76}, "O5": {"Vzz_1e21_V_per_m2": -13.6, "asymmetry": 0.65, "Vzz_axis": "at 83° to the line to its nearest atom, an H", "isotope": "17O", "quadrupole_coupling_size_MHz": 8.42, "highest_NQR_line_MHz": 2.36}, "O6": {"Vzz_1e21_V_per_m2": 9.81, "asymmetry": 0.22, "Vzz_axis": "towards a neighbouring P", "isotope": "17O", "quadrupole_coupling_size_MHz": 6.07, "highest_NQR_line_MHz": 1.8}}}, "ground_state": {"method": "r²SCAN+U", "program": "dft", "energy_above_hull_meV_per_atom": 0, "magnetic_order": "antiferromagnetic"}, "notes_on_the_results": {"notes": ["By Löwdin's projections, O3's p orbital along the axis of Vzz holds 1.94 electrons, and the two across it 1.59 each on average; O5's p orbital along the axis of Vzz holds 1.93 electrons, and the two across it 1.58 each on average; O6's p orbital along the axis of Vzz holds 1.58 electrons, and the two across it 1.80 each on average. These counts move charge from anions to cations, so they compare only between sites with like neighbours, and to about 0.03 electron. In our tests such counts followed large changes of a gradient, but not always those of about 10%.", "The remaining notes are on the crystal's structure and ground state.", "The crystal's relaxation moved far from the starting structure."]}, "run_times": {"this_property": ["r²SCAN+U single point with electric field gradients (48 atoms, 84 k-points, spin-polarised): 71 s on 16 vCPUs (AMD EPYC).", "r²SCAN+U single point (48 atoms, 84 k-points, spin-polarised): 78 s on 16 vCPUs (AMD EPYC).", "Together these used 40 vCPU-minutes."]}}